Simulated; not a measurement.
{"formula": "Y3NiRh2", "space_group": "P4/mmm", "property": "relaxed structure and formation energy", "method": {"name": "r²SCAN", "program": "dft", "known_error": "On alloys and other crystals with few anions or none in our tests, it missed measured formation enthalpies by 0.05 eV per atom and volumes by 1.5% on average. Its competing phases and elements may have used any of our builds. Put on one zero, their energies agreed within 0.13 meV per atom in nine of ten, but about one magnetic run in fifty ended in another state."}, "notes": ["A learned potential took the relaxation's first steps, and DFT finished it. No distortion of lower symmetry was looked for, except any that an order of spins or orbitals brings, so the crystal may be unstable against one.", "The hull is built from a list of measured and predicted phases of these elements, in the same method. Most of those were relaxed by a learned potential and then loosely by DFT, which in a few left the potential's cell as it was.", "In our tests the cohesive energies of 22 transition metals missed by 0.4 eV per atom on average, and a compound carries its elements' errors in proportion.", "The states at the Fermi level are averaged over about 0.1 eV.", "A label such as Y1 counts that element's sites, in the structure's order.", "The formation energy is relative to hcp Y (ferromagnetic in r²SCAN, unlike the real metal; the moments lower that metal by about 40 meV per Y atom), ferromagnetic fcc Ni and fcc Rh."], "values": {"formation_energy_eV_per_atom": -0.683, "energy_above_hull_meV_per_atom": 24, "cohesive_energy_eV_per_atom": 5.33, "band_gap_eV": 0.0, "states_at_fermi_level_per_eV_per_atom": 0.53, "unenhanced_sommerfeld_coefficient_mJ_per_K2_per_mol_of_atoms": 1.24, "density_g_per_cm3": 7.47, "volume_Å3_per_atom": 19.69, "magnetic_order": "none", "dimensions_of_bonding": 3, "is_polar": false, "nearest_neighbours_Å": {"Y–Ni": 2.93, "Y–Rh": 2.95}, "neighbours": {"Y1": "8 Rh at 2.96 Å and 6 Y (4 at 3.39 and 2 at 3.46 Å)", "Y2": "4 Ni at 2.93 Å, 4 Rh at 2.95 Å and 6 Y (5 at 3.39 and 1 at 3.46 Å)", "Ni": "8 Y at 2.93 Å, 4 Ni at 3.39 Å and 2 Rh at 3.42 Å", "Rh": "8 Y (4 at 2.95 and 4 at 2.96 Å), 5 Rh (4 at 3.39 and 1 at 3.47 Å) and 1 Ni at 3.42 Å"}, "lowest_mixture_of_other_formulas": [{"formula": "YRh", "space_group": "Pm-3m", "share_of_atoms": 0.667, "formation_energy_eV_per_atom": -0.874, "structure_is_from": "the Materials Project"}, {"formula": "YNi", "space_group": "Pnma", "share_of_atoms": 0.333, "formation_energy_eV_per_atom": -0.374, "structure_is_from": "the Materials Project"}], "energy_above_that_mixture_meV_per_atom": 24}, "structure": {"cell": {"a": 3.386, "c": 10.304}, "sites": [["Y", "1a", 0, 0, 0], ["Y", "2g", 0, 0, 0.3356], ["Ni", "1d", 0.5, 0.5, 0.5], ["Rh", "2h", 0.5, 0.5, 0.1685]], "relaxed_in": "r²SCAN", "before_relaxation": {"source": "a calculated one from the Alexandria database", "space_group": "P4/mmm", "cell": {"a": 3.415, "c": 10.368}, "sites": [["Y", "1a", 0, 0, 0], ["Y", "2g", 0, 0, 0.3342], ["Ni", "1d", 0.5, 0.5, 0.5], ["Rh", "2h", 0.5, 0.5, 0.1688]]}}, "notes_on_the_results": {"notes": ["Another structure of this formula, one from Alexandria in space group P-3m1, lies 2 meV per atom above the crystal, which counts as a tie, and has nearly the same volume.", "No lower state came from starting with parallel or opposed spins."]}, "run_times": {"relaxation_and_ground_state": ["The learned potential PET-OMat, first guess at the structure, which DFT may not use (6 atoms): 7 s on 4 vCPUs (AMD EPYC).", "r²SCAN single point, 10 runs: from 12 s (6 atoms, 256 k-points, light settings) to 31 s (12 atoms, 128 k-points, spin-polarised, light settings) on 4 vCPUs (Intel Xeon), summing to 3.6 min.", "r²SCAN relaxation (6 atoms, 324 k-points, 4 steps): 20 s on 4 vCPUs (Intel Xeon).", "r²SCAN relaxation (6 atoms, 726 k-points, 4 steps): 7 s on 16 vCPUs (AMD EPYC).", "r²SCAN single point with band energies (6 atoms, 384 k-points, bands at 196 k-points): 15 s on 4 vCPUs (Intel Xeon).", "Together these used 19 vCPU-minutes."]}}